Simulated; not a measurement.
{"formula": "PbHfCl6", "space_group": "P-31c", "property": "spin–orbit splittings at the band edges", "method": {"name": "r²SCAN with spin–orbit coupling", "program": "dft", "known_error": "In our tests on 11 semiconductors with no atom heavier than tellurium, r²SCAN's split-off energies were typically 5% under the measured ones (in Carrier and Wei, arXiv:cond-mat/0403409), while its gaps are usually too narrow, and its spin splittings have had only one test against measurement (Sakano et al., arXiv:1205.3005)."}, "notes": ["The bands, and so the gap, were made self-consistent with spin–orbit coupling, with no atom moved.", "The crystal has an inversion, which with time reversal keeps every level twofold, so no band's spins are split.", "Coordinates of k are in the reciprocal axes of the conventional cell.", "The remaining notes are on the crystal's structure and ground state.", "The gap of a halide in r²SCAN+rVV10 is typically 25 to 35% too narrow, by our tests.", "With spin–orbit coupling a gap in r²SCAN+rVV10 is usually too narrow, so it needn't be nearer the real one than the gap without."], "structure": {"cell": {"a": 6.953, "c": 11.469}, "sites": [["Pb", "2a", 0, 0, 0.25], ["Hf", "2c", "1/3", "2/3", 0.25], ["Cl", "12i", 0.0456, 0.3787, 0.1255]], "relaxed_in": "r²SCAN+rVV10", "starting_structure": "a guess, made by putting other elements into another crystal's structure, and relaxing or resizing it with learned potentials"}, "values": {"r²SCAN_gap_without_the_coupling_eV": 4.2, "r²SCAN_gap_with_the_coupling_eV": 3.88, "valence_top_at": "near k = (0.67, −0.33, 0.33)", "conduction_bottom_at": "near k = (0.17, 0.17, 0.5)", "valence_spin_splitting_meV": 0, "valence_spin_splitting_coefficient_α_eV_Å": 0, "conduction_spin_splitting_meV": 0, "conduction_spin_splitting_coefficient_α_eV_Å": 0}, "ground_state": {"method": "r²SCAN+rVV10", "program": "dft", "energy_above_hull_meV_per_atom": 15, "magnetic_order": "none"}, "notes_on_the_results": {"notes": ["Without the coupling, neither edge is a threefold level that lies clear of the other bands, so no split-off energy is given."]}, "run_times": {"this_property": ["r²SCAN single point, 2 runs (16 atoms): 11 s (32 k-points) and 14 s (81 k-points) on 4 vCPUs (Intel Xeon).", "r²SCAN single point with band energies, 2 runs (16 atoms, 32 k-points): 12 s (bands at 37 k-points) and 13 s (bands at 26 k-points) on 16 vCPUs (Intel Xeon).", "r²SCAN+SOC single point with band energies (16 atoms, 32 k-points, with a search for the band edges over many further k-points): 42 s on 16 vCPUs (Intel Xeon).", "Together these used 20 vCPU-minutes."]}}